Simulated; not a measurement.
{"formula": "Sr2BiGaO6", "space_group": "P2_1/c", "property": "refractive index and optical absorption", "method": {"name": "r²SCAN by independent particles, moved to HSE06's gap, without excitons, local fields, phonons or spin–orbit coupling", "program": "dft", "known_error": "In our tests on 54 crystals with direct gaps over 1.2 eV, it missed the refractive index measured below the gap by 3% on average, while Abbe numbers were about a quarter too high, and absorption near the edge was often only half the measured."}, "notes": ["If p, d or f levels of Bi form a band edge, spin–orbit coupling mixes them, which can brighten a weak or forbidden transition, though not one that parity forbids, and can shrink the spread between polarisations.", "The onsets share the error of HSE06's gap. In our tests on 31 oxides and halides of Zn, Cd, Ga, In, Ge, Sn or Sb, HSE06's gap was nearly always narrower than the measured one, by 0.55 eV on average.", "The remaining notes are on the crystal's structure and ground state.", "The gap in r²SCAN is typically 20 to 30% too narrow, by our tests."], "caution": "Some of these results are doubtful; see the notes after them.", "structure": {"cell": {"a": 5.698, "b": 5.69, "c": 9.844, "beta": 125.22}, "sites": [["Sr", "4e", 0.2564, 0.0274, 0.751], ["Bi", "2a", 0, 0, 0], ["Ga", "2d", 0.5, 0, 0.5], ["O", "4e", 0.1913, 0.0117, 0.2568], ["O", "4e", 0.2587, 0.7118, 0.0343], ["O", "4e", 0.3237, 0.2245, 0.0347]], "relaxed_in": "r²SCAN", "starting_structure": "a calculated one from the Alexandria database"}, "values": {"refractive_index_at_long_wavelengths": 2.19, "electronic_permittivity": 4.78, "refractive_index_at_589_nm": 2.4, "refractive_index_at_589_nm_by_polarisation": {"at 4° from c": 2.39, "along b": 2.4, "nearly perpendicular to the bc plane": 2.4}, "birefringence_at_long_wavelengths": 0.018, "birefringence_at_589_nm": 0.013, "abbe_number": null, "onset_of_direct_absorption_at_1_per_μm_eV": 2.42, "onset_above_band_gap_eV": 0.45, "onset_of_direct_absorption_at_10_per_μm_eV": 2.63, "direct_absorption_at_589_nm_per_μm": 0.0091, "efficiency_of_an_ideal_solar_cell_0.5_μm_thick_by_direct_absorption_percent": 11.4}, "ground_state": {"method": "r²SCAN", "program": "dft", "energy_above_hull_meV_per_atom": 16, "magnetic_order": "none"}, "notes_on_the_results": {"notes": ["Every transition is moved up by 0.73 eV, which makes the least direct gap 2.00 eV, as in HSE06. The band gap in HSE06 is 1.97 eV, and without phonons nothing is absorbed between the two.", "The transition across r²SCAN's least direct gap, at Γ, is forbidden or nearly so: its Kane energy 2|p|²/m is under 0.01 eV. The first transition at that point whose mean Kane energy is 1 eV or more lies 0.43 eV higher.", "Direct absorption that is under 1 per μm, but can still matter in a thick piece, begins at the least direct gap of 2.00 eV.", "Some polarisation reaches 1 per μm at 2.39 eV, and at 2.49 eV all of them do, a spread of 0.10 eV. The first polarisation lies along b and the last at 5° from a, 90° apart.", "Up to 9 eV, the mean ε₂, smoothed by 0.1 eV, has peaks of 3.2 at 4.0 eV, 2.5 at 6.8 eV and 4.7 at 7.8 eV.", "Light of 589 nm lies above the direct gap, so the index there is the real part of a complex one, which we haven't tested and which can change fast with the wavelength. The mean index rises by 0.3808 from 656 to 486 nm, for an Abbe number of 3.7, which doesn't count, since the crystal absorbs at or near those wavelengths.", "Sunlight (AM1.5G) offers 15.3 mA/cm² above the band gap of 1.97 eV, of which a film 500 nm thick on a mirror, with no reflection at its front, absorbs 7.5. With only the radiative loss of a perfect absorber with that gap, a film's efficiency would be 11.4%."]}, "run_times": {"this_property": ["HSE06 single point with band energies (20 atoms, 75 k-points, bands at 7 k-points): 38 s on 16 vCPUs (AMD EPYC).", "r²SCAN single point with independent-particle optics (20 atoms, 72 k-points, 36-point k-mesh for the optics, 162 bands, k·p interpolation between the k-points): 80 s on 4 vCPUs (AMD EPYC).", "r²SCAN single point with independent-particle optics (20 atoms, 72 k-points, 1 k-point for the optics, 46 empty bands): 27 s on 4 vCPUs (AMD EPYC).", "Together these used 17 vCPU-minutes."]}}